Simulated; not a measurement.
{"formula": "FeO", "space_group": "C2/c", "property": "altermagnetism and spin splitting", "method": {"name": "r²SCAN+U (U = 2.5 eV on Fe)", "program": "dft", "known_error": "Its classing of a given order agreed with a second analysis for all 137 antiferromagnets in our tests, so it is as sure as the calculated order and structure."}, "notes": ["In the calculated order, spins are opposed in all of the Fe–Fe pairs at 3.01 Å and in none at 3.06 Å. The real crystal's pattern can be another.", "The remaining notes are on the crystal's structure and ground state.", "In our tests on oxides, the gap in r²SCAN with a U missed measured ones by 0.5 eV on average, and was about as often too wide as too narrow.", "r²SCAN+U can choose the wrong magnetic order, or give one to a crystal that really has none.", "With a U, an order of the d orbitals can distort a crystal far more than it really does."], "caution": "The crystal's structure or ground state is in some doubt; see the notes after the results.", "values": {"is_altermagnet": false, "largest_spin_moment_within_a_sphere_μB": 3.39}, "measured": ["Measured on FeO (Fm-3m): ordered moment 4.03 μB (for Fe, for the composition Fe₀.₉₉O, at 8 K, by neutron diffraction, on a powder)."], "structure": {"cell": {"a": 5.416, "b": 3.06, "c": 5.362, "beta": 112.07}, "sites": [["Fe", "4c", 0.25, 0.25, 0], ["O", "4e", 0, 0.2037, 0.25]], "relaxed_in": "r²SCAN+U (U = 2.5 eV on Fe)", "starting_structure": "a calculated one from the Materials Project"}, "ground_state": {"method": "r²SCAN+U", "program": "dft", "energy_above_hull_meV_per_atom": 10, "magnetic_order": "antiferromagnetic"}, "notes_on_the_results": {"notes": ["It isn't an altermagnet, since a translation takes one spin's atoms to the other's, which makes the two spins' bands the same at every k-point. None of the orders that were searched is one.", "The remaining notes are on the crystal's structure and ground state.", "The crystal's relaxation began in space group C2/m with 4 atoms in the primitive cell, and didn't keep that symmetry.", "The lowest calculated mixture of competing phases rests on the fitted energy of Fe, with which that metal's compounds are usually off by 0.1 eV for each of its atoms, and seldom by over 0.3. Alloys and other metal-rich compounds of Fe are left out in r²SCAN+U, and one of them might lower the mixture."]}}